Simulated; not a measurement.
{"formula": "SrAs", "space_group": "P-62m", "property": "point defect", "of": {"defect": "Sr vacancy", "site": ["Sr", "3g", 0.646, 0, 0.5]}, "method": {"name": "HSE06 supercell at one k-point, with the atoms held where r²SCAN+rVV10 left them after a search in PBEsol, and corrected for its size", "program": "VASP 6.6.1, with our DFT code for the band gap and the permittivities, and pydefect 0.10.1 for the correction", "known_error": "This sort of defect wasn't checked systematically, but donors' levels deeper than 0.1 eV were 0.3 eV from measured ones on average, and anion vacancies' 0.5 eV."}, "notes": ["Charges from +2 to −2 were calculated, in a supercell of 48 atoms whose images lie 10.3 Å apart. There, at one mean-value k-point, away from Γ, VASP relaxed twelve defect structures with PBEsol, and then, with r²SCAN+rVV10, the best at each charge that the defect held. A relaxation stops, often at its first step in the second functional, once it is predicted to gain under 4 meV more in the first or 8 meV in the second, and that gain is counted. One that runs out of steps may have up to 50 meV left. The size correction (after Kumagai and Oba) uses a static permittivity of 9.4 to 15.6 by axis. Of two sites it is on the one that is lowest at a charge of 0, by 0.12 eV in PBEsol. Its other charges were started only there, and on another site its levels may differ.", "Each charge's spin was chosen at a k-point that splits degenerate levels, and in PBEsol unless another came close there, so a higher one may be the true one."], "caution": "Some of these results are doubtful; see the notes after them.", "structure": {"cell": {"a": 8.268, "c": 6.188}, "sites": [["Sr", "3f", 0.3116, 0, 0], ["Sr", "3g", 0.646, 0, 0.5], ["As", "2e", 0, 0, 0.298], ["As", "4h", "1/3", "2/3", 0.2076]], "relaxed_in": "r²SCAN+rVV10", "starting_structure": "a calculated one from the Materials Project"}, "values": {"host_band_gap_eV": 0.65, "stable_charges": null, "transition_levels": [{"charges": "0/-2", "above_valence_band_eV": null, "below_conduction_band_eV": null}]}, "ground_state": {"method": "r²SCAN+rVV10", "program": "our DFT code", "energy_above_hull_meV_per_atom": 0, "magnetic_order": "none"}, "notes_on_the_results": {"notes": ["VASP then ran HSE06 on three of the defect's structures and on the perfect cell, with the atoms held. Those are the states that were stable in r²SCAN or might become so, and the hybrid hasn't tested any other charge. The valence-band top is the perfect cell's highest level, moved by r²SCAN's step from its k-point to the true top, and the gap of 0.7 eV is HSE06's by our DFT code.", "A carrier is widely spread in the hybrid. In so small a cell its exchange with itself and the size correction then make its level too deep, so that isn't settled.", "A charge of +1 isn't counted, since its last carriers are probably the band's own, which only so small a cell holds near the defect.", "As the Fermi level rises through the gap, the defect's charge seems to go from +1 to 0, then −2. (+1/0) isn't settled, and came out 0.00 eV above the valence-band top and 0.65 eV below the conduction-band bottom. (0/−2) isn't settled: at a charge of −1, its hole might trap itself in so polar a crystal, and no distortion that would trap it was calculated. The charge of 0 may not be stable at all, since the state at a charge of −1 may lie lower.", "Counting from the valence-band top, the study from r²SCAN+rVV10's energies, in the same gap, has (0/−2) unsettled at 0.36 eV. Not all of that study's levels are settled.", "At a charge of 0, with two unpaired electrons and 58% of the atoms' spin on six As, its 6 nearest As (at first 3.18 to 3.23 Å away) move about 0.15 Å outwards. At a charge of +1, with one unpaired electron and 61% of the atoms' spin on six As, its 6 nearest As (at first 3.18 to 3.23 Å away) move about 0.15 Å outwards. At a charge of −2, its 6 nearest As (at first 3.18 to 3.23 Å away) move about 0.15 Å outwards.", "At a charge of +1 a carrier has a wide orbital, which in so small a cell gains up to 0.09 eV too much by exchange with itself, so it may be bound that much less.", "These further numbers aren't settled. By HSE06's own states, at +1, 0 and −2, (0/−2) lies 0.25 eV below the conduction-band bottom.", "The study in r²SCAN has these doubts, which the hybrid hasn't tested. Two or more of the vacancy's holes can bond the anions around it in many ways, and the search began from few of those. In our tests on cations' vacancies a wider one lowered some states by over 1 eV, and changed the stable charges of 25 of 38, mostly by adding a positive one low in the gap. So at the charges that hold that many holes the energy may be too high, and a stable charge or a level may be missing or wrong. A separate search, for the crystal's doping limits, found this defect lower, with a formation energy at the valence-band top of 2.46 eV at a charge of −1, though perhaps on another site. So a stable charge or a level may be missing or wrong here.", "The remaining notes are on the crystal's structure and ground state.", "In r²SCAN+rVV10, a gap as narrow as this crystal's is often half the real one, or less."]}, "run_times": {"this_property": ["Our DFT code, r²SCAN single point, 2 runs (12 atoms): 14 s (36 k-points) and 22 s (150 k-points) on 4 vCPUs (AMD EPYC).", "Our DFT code, r²SCAN single point with band energies (12 atoms, 80 k-points, bands at 64 k-points): 15 s on 16 vCPUs (AMD EPYC).", "Our DFT code, r²SCAN single point with band energies, 3 runs (12 atoms, 80 k-points): from 16 s (bands at 6 k-points) to 21 s (bands at 12 k-points) on 4 vCPUs (AMD EPYC), summing to 54 s.", "Our DFT code, HSE06 single point with band energies (12 atoms, 80 k-points, bands at 1 k-point): 72 s on 16 vCPUs (AMD EPYC).", "Our DFT code, r²SCAN DFPT Γ-point phonons, permittivity and Born charges with their ground state (12 atoms, 80 k-points, 252-point k-mesh for the density and further k-points of its own for the field's response): 2.8 min on 16 vCPUs (AMD EPYC).", "pydefect, finite-size charge corrections, 14 runs: 2 to 5 s each on 4 vCPUs (AMD EPYC), summing to 36 s.", "Its runs, timed or not, include those on the perfect crystal, and the semilocal search for the defect's structures."]}}